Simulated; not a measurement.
{"formula": "(O2)SnF5", "space_group": "C2", "property": "phonon spectrum", "method": {"name": "harmonic phonons by finite displacements in r²SCAN+rVV10", "program": "The DFT code for the forces and phonopy 4.13 for the dynamical matrices, with our own scripts for the force constants, their interpolation and the sums", "known_error": "In our tests of r²SCAN on magnetic insulators, mostly with a U, the highest optical frequency at Γ, without any longitudinal shift, was typically 1% from the measured one and at worst 35% (17 crystals), and the entropy, which lacks the spins' part, up to 22% too low (4). Those tests had phonopy's usual interpolation, and not this one, which hasn't been tested against measurement. It's least sure for the softest sound waves, which it can make too stiff or too soft, and so for the displacements, above all in layers, chains or molecules."}, "notes": ["The force constants are from frozen waves at 6 distinct wavevectors, on a superlattice that is at least 8 Å across. One further wave was calculated apart, and the interpolation doesn't use it.", "The LO–TO splitting is from Born charges and ε∞ found by perturbation theory with PBEsol, on the crystal as relaxed in PBEsol, so the longitudinal modes and the highest frequency are less sure than the rest.", "The optical frequencies at Γ are without the shift of the longitudinal modes.", "The sums over the modes are given whether or not the crystal survives to each temperature, and leave out anharmonicity, thermal expansion and the spins' part.", "An instability between the calculated wavevectors could be missed, as could a weak one to a uniform strain.", "The Debye temperature is that of a Debye spectrum with the same mean frequency, and can lie far from the usual one, which rests on the sound waves.", "Wavevectors q are in the reciprocal axes of the conventional cell.", "The values leave out spin–orbit coupling.", "The remaining notes are on the crystal's structure and ground state.", "Where the moments lie on non-metals, the gap in r²SCAN+rVV10 can be far narrower than a hybrid functional's.", "r²SCAN+rVV10 can choose the wrong magnetic order, or give one to a crystal that really has none."], "caution": "Some of these results are doubtful; see the notes after them.", "values": {"has_imaginary_modes": null, "highest_frequency_cm-1": 1805, "optical_frequencies_at_gamma_cm-1": [70, 88, 130, 131, 140, 154, 158, 165, 168, 179, 198, 236, 250, 286, 345, 460, 526, 536, 586, 621, 1799], "highest_longitudinal_frequency_at_gamma_cm-1": 1805, "frequencies_at_zone_boundary_cm-1": {"q = (1/2, 1/2, 0)": [19, 56, 66, 69, 102, 108, 115, 146, 160, 172, 185, 208, 224, 235, 249, 279, 297, 355, 463, 507, 526, 616, 627, 1800], "q = (0, 0, 1/2)": [22, 36, 72, 72, 88, 92, 134, 149, 157, 162, 172, 187, 201, 214, 222, 276, 283, 383, 461, 536, 543, 591, 654, 1801], "q = (1, 0, 0)": [25, 51, 54, 78, 88, 109, 117, 138, 152, 154, 165, 173, 185, 195, 237, 275, 287, 369, 493, 530, 536, 586, 633, 1797], "q = (1/2, 1/2, 1/2)": [28, 50, 58, 85, 89, 103, 128, 151, 158, 171, 192, 211, 232, 235, 253, 276, 296, 346, 458, 506, 542, 617, 625, 1799], "q = (1, 0, 1/2)": [44, 49, 61, 69, 92, 102, 136, 143, 156, 163, 174, 177, 192, 200, 256, 261, 280, 359, 479, 536, 554, 587, 625, 1797]}, "dispersion_cm-1": {"(ζ, 0, 0)": {"ζ = 0": [0, 0, 0, 84, 88, 131, 134, 144, 154, 158, 168, 168, 179, 203, 245, 268, 286, 348, 460, 531, 535, 586, 652, 1799], "ζ = 1/4*": [18, 19, 37, 85, 88, 123, 134, 144, 151, 156, 162, 177, 181, 200, 244, 268, 285, 350, 463, 531, 535, 587, 650, 1799], "ζ = 1/2*": [32, 35, 59, 84, 87, 113, 130, 137, 143, 161, 164, 175, 187, 195, 238, 273, 284, 357, 473, 530, 535, 587, 644, 1798], "ζ = 3/4*": [35, 47, 57, 79, 88, 111, 122, 136, 145, 161, 164, 174, 187, 195, 237, 277, 284, 365, 486, 530, 536, 586, 637, 1797], "ζ = 1": [25, 51, 54, 78, 88, 109, 117, 138, 152, 154, 165, 173, 185, 195, 237, 275, 287, 369, 493, 530, 536, 586, 633, 1797]}, "(0, ζ, 0)": {"ζ = 0": [0, 0, 0, 70, 90, 130, 131, 140, 154, 162, 165, 179, 198, 236, 236, 250, 295, 345, 461, 526, 586, 595, 621, 1805], "ζ = 1/4*": [21, 34, 75, 93, 93, 117, 128, 140, 144, 170, 171, 193, 218, 242, 244, 253, 296, 346, 462, 524, 547, 614, 622, 1803], "ζ = 1/2*": [21, 38, 61, 71, 105, 108, 121, 141, 160, 170, 188, 202, 226, 237, 260, 269, 304, 353, 462, 512, 524, 616, 624, 1800], "ζ = 3/4*": [28, 53, 73, 91, 93, 113, 123, 140, 146, 165, 169, 187, 208, 229, 238, 278, 282, 362, 478, 516, 528, 606, 630, 1798], "ζ = 1": [25, 51, 54, 78, 88, 109, 117, 138, 152, 154, 165, 173, 185, 195, 237, 275, 287, 369, 493, 530, 536, 586, 633, 1797]}, "(0, 0, ζ)": {"ζ = 0": [0, 0, 0, 71, 88, 131, 140, 152, 158, 158, 165, 168, 195, 211, 248, 271, 286, 400, 460, 535, 545, 586, 651, 1799], "ζ = 1/8*": [9, 12, 23, 72, 89, 123, 142, 152, 152, 161, 165, 176, 195, 209, 246, 271, 285, 397, 460, 535, 545, 587, 651, 1799], "ζ = 1/4*": [17, 24, 44, 74, 89, 110, 138, 151, 153, 161, 168, 189, 193, 206, 240, 273, 285, 391, 461, 535, 544, 589, 652, 1800], "ζ = 3/8*": [21, 33, 61, 76, 90, 96, 135, 150, 156, 162, 170, 189, 200, 207, 230, 275, 284, 386, 461, 535, 543, 590, 653, 1801], "ζ = 1/2": [22, 36, 72, 72, 88, 92, 134, 149, 157, 162, 172, 187, 201, 214, 222, 276, 283, 383, 461, 536, 543, 591, 654, 1801]}}, "density_of_states": {"bin_width_cm-1": 100, "percent_of_modes": [20, 30, 21, 4, 4, 10, 7, 0, 0, 0, 0, 0, 0, 0, 0, 0, 0, 3, 1]}, "mean_frequency_cm-1": 315, "mean_frequency_by_element_cm-1": {"Sn": 207, "O": 448, "F": 283}, "debye_temperature_of_the_mean_frequency_K": 604, "widest_gap_cm-1": 1141, "branch_groups": [{"branches": 17, "range_cm-1": [0, 304], "kinetic_energy_percent": {"F": 61, "O": 24, "Sn": 15}}, {"branches": 1, "range_cm-1": [345, 403], "kinetic_energy_percent": {"O": 77, "F": 23}}, {"branches": 1, "range_cm-1": [458, 493], "kinetic_energy_percent": {"F": 94}}, {"branches": 4, "range_cm-1": [506, 656], "kinetic_energy_percent": {"F": 87, "Sn": 12}}, {"branches": 1, "range_cm-1": [1797, 1805], "kinetic_energy_percent": {"O": 100}}], "zero_point_energy_meV_per_atom": 58.5, "vibrational_free_energy_meV_per_atom": {"50 K": 58, "100 K": 54, "200 K": 38, "298 K": 13, "600 K": -101, "1000 K": -308}, "vibrational_entropy_J_per_K_mol_atoms": {"50 K": 3.8, "100 K": 10.0, "200 K": 20.4, "298 K": 28.1, "600 K": 43.5, "1000 K": 55.6}, "isochoric_heat_capacity_J_per_K_mol_atoms": {"50 K": 6.0, "100 K": 12.0, "200 K": 17.9, "298 K": 20.5, "600 K": 23.2, "1000 K": 24.1}, "isochoric_specific_heat_at_298_K_J_per_g_K": 0.668, "mean_on_site_force_constant_N_per_m": {"Sn": 530, "O": 542, "F": 130}, "rms_displacement_along_one_axis_at_298_K_Å": null, "rms_displacement_along_one_axis_at_0_K_Å": null, "rms_displacement_by_axis_at_298_K_Å": null}, "structure": {"cell": {"a": 9.008, "b": 4.094, "c": 6.628, "beta": 117.82}, "sites": [["Sn", "2a", 0, 0, 0], ["O", "2b", 0, 0.5297, 0.5], ["O", "2b", 0, 0.8076, 0.5], ["F", "2a", 0, 0.4984, 0], ["F", "4c", 0.1397, -0.0063, 0.843], ["F", "4c", 0.1917, 0.9956, 0.2969]], "relaxed_in": "r²SCAN+rVV10", "starting_structure": "a calculated one from the Alexandria database"}, "ground_state": {"method": "r²SCAN+rVV10", "program": "dft", "energy_above_hull_meV_per_atom": 0, "magnetic_order": "ferromagnetic", "kind_of_order_is_decided_in_this_method": false}, "notes_on_the_results": {"notes": ["For the interpolation, each force constant, apart from the dipoles' part, which is summed by Ewald's method, is shared among its pair's periodic images, with weights that fall as the seventh power of their distance, and the shares are then adjusted to meet Born and Huang's conditions of rotational invariance and zero stress. That leaves the modes at the superlattice's own wavevectors as they were calculated.", "Calculated apart, the lowest mode is 25 cm⁻¹ at q = (2/5, 0, −1/5), where the interpolation gives 21.", "No mode is imaginary at the wavevectors that were calculated. Between them the interpolation dips to 15i cm⁻¹ in a few modes, which is probably its own error. Calculated directly at q = (0, 2/5, 2/5), where it gave 14i, the lowest mode is 13 cm⁻¹.", "The zone's boundary is listed only where a wave doubles the cell. The softest mode there has 91% of its kinetic energy on F. F moves furthest.", "The displacements are unsettled and may be far off, and the sums at 50 to 200 K are less sure than the rest, since they rest on the longest waves, which the interpolation makes too soft.", "A mode at Γ or on the zone's boundary is too soft, beside the calculation's noise, to be sure of its frequency or that it's real.", "The forces are those of its calculated ferromagnetic order at 0 K.", "The dispersion's lines are in the reciprocal axes of the conventional cell, and run from Γ up to the wave that doubles the primitive cell. A point with * is interpolated, which is least sure for the lowest branches, and can make a real mode imaginary, or an imaginary one real. At ζ = 0 the longitudinal modes have their shift for that direction. On a superlattice under 10 Å across, a low mode with * can be off by half or more, as one was in our test of HfVGe. Here the interpolation may well make the lowest modes too soft.", "The remaining notes are on the crystal's structure and ground state.", "The magnetic order is undecided, since the lowest states are too close to rank with confidence."]}, "run_times": {"this_property": ["r²SCAN+rVV10 single point, 155 runs (spin-polarised): from 10 s (8 atoms, 240 k-points) to 57 s (40 atoms, 48 k-points) on 16 vCPUs (AMD EPYC), summing to 64 min.", "PBEsol single point (8 atoms, 100 k-points, spin-polarised): 7 s on 4 vCPUs (AMD EPYC).", "PBEsol relaxation, 3 runs (8 atoms, spin-polarised): from 6 s (160 k-points, 2 steps) to 15 s (192 k-points, 11 steps) on 16 vCPUs (AMD EPYC), summing to 32 s.", "PBEsol single point with band energies (8 atoms, 300 k-points, bands at 285 k-points, spin-polarised): 13 s on 16 vCPUs (AMD EPYC).", "PBEsol single point with band energies (8 atoms, 300 k-points, bands at 34 k-points, spin-polarised): 16 s on 4 vCPUs (AMD EPYC).", "PBEsol DFPT permittivity and Born charges with their ground state (8 atoms, 300 k-points, further k-points of its own for the field's response, spin-polarised): 25 s on 16 vCPUs (AMD EPYC).", "phonopy, phonon spectrum and thermal properties from given force constants (8 atoms): 4 s on 4 vCPUs (AMD EPYC).", "phonopy, phonon spectrum and thermal properties from given force constants (8 atoms): 39 s on 1 vCPU (Intel Xeon).", "phonopy, phonon density of states from given force constants (8 atoms): 17 s on 1 vCPU (Intel Xeon).", "phonopy, phonon dispersion from given force constants (8 atoms): 1 s on 1 vCPU (Intel Xeon).", "Together these used 17 vCPU-hours."]}}